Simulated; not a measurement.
{"formula": "LaRhTe", "space_group": "F-43m", "property": "infrared spectrum", "method": {"name": "r²SCAN+rVV10, from the harmonic vibrations at Γ and the Born charges, with the response to a field in r²SCAN", "program": "dft", "known_error": "In our tests of r²SCAN on 200 measured infrared and Raman lines of 41 crystals, half of the frequencies were within 1.6% and nine in ten within 7%, soft ones worst, but no intensity was compared with a measurement."}, "notes": ["By symmetry, the optical modes are 2T2, seen in both Raman and infrared spectra.", "Only a few kinds of bond are examined in naming a mode's motion, so it may also stretch others.", "The lines are at their harmonic, transverse frequencies. Stability away from Γ wasn't calculated. Intensities are areas, averaged over directions and for a mole of the formula as it's written. A relative one has the largest as 100. Only the main shares of the kinetic energy are given.", "The values leave out spin–orbit coupling.", "The remaining notes are on the crystal's structure and ground state.", "Without spin–orbit coupling, a narrow gap in r²SCAN+rVV10 of a compound of Sb, Te, Hg or Tl can be too wide as well as too narrow."], "caution": "Some of these results are doubtful; see the notes after them.", "values": {"infrared_active_lines": 2, "strongest_line_cm-1": 156, "its_intensity_km_per_mol": 205, "total_intensity_km_per_mol": 397, "highest_polar_longitudinal_frequency_cm-1": 167, "lines": [{"frequency_cm-1": 89, "symmetry": "T2", "relative_intensity": 94, "raman_active": true, "kinetic_energy": "Rh 67%, Te 29%", "motion": "stretches Rh–Te"}, {"frequency_cm-1": 156, "symmetry": "T2", "relative_intensity": 100, "raman_active": true, "kinetic_energy": "La 59%, Te 36%"}]}, "structure": {"cell": {"a": 6.71}, "sites": [["La", "4a", 0, 0, 0], ["Rh", "4c", 0.25, 0.25, 0.25], ["Te", "4b", 0.5, 0.5, 0.5]], "relaxed_in": "r²SCAN+rVV10", "starting_structure": "a calculated one from the Alexandria database"}, "ground_state": {"method": "r²SCAN+rVV10", "program": "dft", "energy_above_hull_meV_per_atom": 40, "magnetic_order": "none"}, "notes_on_the_results": {"notes": ["The second strongest line, at 89 cm⁻¹, is 94% as strong as the strongest, so a small error could make them change places.", "The Born charges, as means over directions and each element's atoms, are 2.96 for La, −2.73 for Rh and −0.24 for Te. A flat surface's strongest phonon polariton, at which the permittivity is −1, lies at 166 cm⁻¹.", "The remaining notes are on the crystal's structure and ground state.", "Another structure of this formula, one from Alexandria in space group P-6m2, lies 18 meV per atom below the crystal."]}, "run_times": {"this_property": ["r²SCAN+rVV10 finite-difference Γ-point phonons with their ground state (3 atoms, 7×7×7 k-mesh): 35 s on 4 vCPUs (Intel Xeon).", "r²SCAN DFPT permittivity and Born charges with their ground state (3 atoms, 7×7×7 k-mesh, further k-points of its own for the field's response): 19 s on 4 vCPUs (AMD EPYC).", "Together these used 3.6 vCPU-minutes."]}}